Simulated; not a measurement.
{"formula": "NbBO4", "space_group": "I4_1/amd", "property": "effective masses", "method": {"name": "r²SCAN without spin–orbit coupling or phonons, as the bare bands' conductivity masses, averaged over each edge's carriers at 300 K", "program": "The DFT code and BoltzTraP2 26.3.1", "known_error": "We have no test on bands as narrow as its electrons', whose masses depend strongly on the functional, and whose real carriers often hop as small polarons, while in our tests the holes' masses of nine semiconductors were 13% off HSE06's."}, "notes": ["A carrier's mass is the harmonic mean over directions.", "The distance to the next band is the least at one k-point, among the states within 0.1 eV of the edge.", "Coordinates of k are in the reciprocal axes of the conventional cell.", "The remaining notes are on the crystal's structure and ground state.", "In a wide-gap oxide of Ti, V, Nb, Ta, Mo or W, the gap in r²SCAN is typically 0 to 15% below the measured edge of absorption, by our tests."], "structure": {"origin_choice": 2, "cell": {"a": 6.238, "c": 5.474}, "sites": [["Nb", "4a", 0, 0.75, 0.125], ["B", "4b", 0, 0.25, 0.375], ["O", "16h", 0, 0.0719, 0.2]], "relaxed_in": "r²SCAN", "starting_structure": "a measured one from the Crystallography Open Database"}, "values": {"electron_mass_mₑ": 4.9, "electron_masses_by_direction_mₑ": {"in the ab plane": 4.7, "along c": 5.2}, "electron_density_of_states_mass_mₑ": 8.5, "effective_density_of_conduction_states_at_300_K_per_cm3": 6.2e+20, "conduction_bottom_at": "near k = (0.08, 0.08, 0)", "distance_to_the_next_conduction_band_eV": 0.59, "hole_mass_mₑ": 2.0, "hole_masses_by_direction_mₑ": {"in the ab plane": 1.6, "along c": 4.3}, "hole_density_of_states_mass_mₑ": 3.3, "effective_density_of_valence_states_at_300_K_per_cm3": 1.5e+20, "valence_top_at": "near k = (0, 0, 0.21)", "distance_to_the_next_valence_band_eV": 0.39}, "ground_state": {"method": "r²SCAN", "program": "dft", "energy_above_hull_meV_per_atom": 0, "magnetic_order": "none"}, "run_times": {"this_property": ["r²SCAN single point with band energies, 3 runs (12 atoms, 5×5×5 k-mesh): from 4 s (bands at 2 k-points) to 6 s (bands at 124 k-points) on 4 vCPUs, summing to 16 s.", "r²SCAN single point with band energies, 3 runs (12 atoms, 5×5×5 k-mesh): from 4 s (bands at 255 k-points) to 6 s (bands at 320 k-points) on 16 vCPUs (AMD EPYC), summing to 15 s.", "BoltzTraP2, band interpolation and Boltzmann transport (12 atoms, 5 bands, 406 irreducible k-points): 8 s on 4 vCPUs (Intel Xeon).", "Together these used 5.6 vCPU-minutes."]}}